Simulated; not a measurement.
{"formula": "Ti2PtAu", "space_group": "P4/mmm", "property": "optical response and colour of a metal", "method": {"name": "r²SCAN", "program": "dft", "known_error": "In our tests on 21 metals, its reflectance near 633 nm missed the measured one by 4 percentage points in the median, but by 19 to 28 in copper, TiN and AuAl₂, and in an earlier test by 38 in VN."}, "notes": ["The spectrum is that of independent particles, without local fields or spin–orbit coupling. The free electrons' damping isn't calculated, but taken as 0.1 eV. The transitions between bands are smeared by 0.1 eV, and their lifetimes, which would smooth peaks and dips, are left out.", "A reflectance is a flat surface's at normal incidence, and the colour is that of its mirror reflection in daylight. They and ε are means over polarisations. The film is free-standing and has that mean ε, and the sunlight is AM1.5G. The sphere is far smaller than the wavelength, and a value for a range is a mean over photon energy.", "r²SCAN puts the filled d bands of Au too high, so any transitions from them begin too low, in a true metal by some tenths of an eV. These are the figures of the magnetic order that is given, and can change much with that order. The plasma energy and colour can be far off if the moments are false.", "The lowest plasmon is taken as the first energy at which ε₁ rises through zero with an ε₂ under 2, or under 5 if that zero is sharp. The strongest peak of energy loss can lie far higher. Over 8 eV ε₁ often grazes zero, so the plasmon can be many eV wide, and another zero could have counted. Its energy hasn't been tested against measurement.", "The remaining notes are on the crystal's structure and ground state.", "r²SCAN can give a metal moments that are too large, or that the real one lacks, and can choose the wrong order."], "structure": {"cell": {"a": 2.855, "c": 7.901}, "sites": [["Ti", "2g", 0, 0, 0.2406], ["Pt", "1c", 0.5, 0.5, 0], ["Au", "1d", 0.5, 0.5, 0.5]], "relaxed_in": "r²SCAN", "starting_structure": "a calculated one from the Alexandria database"}, "values": {"unscreened_plasma_energy_of_free_electrons_eV": 5.29, "least_unscreened_plasma_energy_over_polarisations_eV": 4.99, "polarisation_of_plasmon_and_onset": "none, as they are those of the mean ε", "lowest_plasmon_eV": 12.14, "interband_onset_eV": null, "reflectance_percent": {"450 nm": 48, "550 nm": 50, "633 nm": 56, "650 nm": 57}, "permittivity_at_633_nm": {"ε1": -4.0, "ε2": 18}, "interband_ε2": {"0.5 eV": 67, "0.75 eV": 40, "1 eV": 28, "1.25 eV": 29, "1.5 eV": 23, "2 eV": 17, "3 eV": 14, "5 eV": 11}, "plasmonic_quality_−ε1/ε2_at_633_nm": 0.23, "colour_CIELAB": {"L*": 77, "a*": 2, "b*": 3, "C*": 4}, "sunlight_absorbed_by_an_opaque_piece_percent": 40, "daylight_through_a_10_nm_film_percent": 27, "width_of_hyperbolic_range_eV": 0.0, "absorption_of_a_small_sphere_in_water_um2_per_um3": {"400 to 700 nm": 17, "700 to 1350 nm": 5.7}, "mean_interband_ε2_from_800_to_2500_nm": 35}, "ground_state": {"method": "r²SCAN", "program": "dft", "energy_above_hull_meV_per_atom": 42, "magnetic_order": "antiferromagnetic"}, "notes_on_the_results": {"notes": ["The free electrons' plasma energy is 5.29 eV (5.4 across c and 5.0 along c). The mean ε₁ first rises through zero at 3.35 eV, but with an ε₂ of 11 that is too damped to count as a plasmon. The lowest zero that is sharp, or has little loss, is the plasmon at 12.14 eV.", "Up to 8 eV, the mean ε₂ of the transitions between bands has a local peak of 12 at 4.9 eV. It is already over 1 at 0.3 eV, the lowest energy that is looked at, so no onset is given. A clear window, in which it stays under 1 just above the plasmon, is looked for only where the plasmon lies under 5 eV.", "At 633 nm, by axis, ε is −5.6 + 20i across c and −0.61 + 13i along c. Depending on the polarisation, it reflects 60% across c and 48% along c, a contrast of 12 points.", "The absorption of a small sphere of it in water has no strong, clear peak between 0.5 and 5 eV, but rises to 43 μm² per μm³ by 5 eV. The sphere's plasmon needs ε₁ near −3.5 and a small ε₂.", "From 2.14 eV to 4.68 eV, ε₁ is negative for one polarisation and positive for another, and that is the widest of several such stretches. But to count as hyperbolic it has to be larger in size than ε₂ in both, and no such range is 0.05 eV wide. Within that stretch it comes nearest at 3.16 eV, where ε is −3.9 + 14i across c and 2.9 + 8.6i along c."]}, "run_times": {"this_property": ["r²SCAN single point with independent-particle optics (4 atoms, 3,240 k-points, 1,620-point k-mesh for the optics, 68 bands, k·p interpolation between the k-points, spin-polarised): 2.3 min on 4 vCPUs (AMD EPYC)."]}}